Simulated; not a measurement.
{"formula": "LaSb3O9", "space_group": "Cmcm", "property": "point defect", "of": {"defect": "interstitial H"}, "method": {"name": "r²SCAN supercell at one k-point, searched from several starting structures in PBEsol, corrected for its size, and set against HSE06's band edges", "program": "VASP 6.6.1, with our DFT code for the band edges and the permittivity, and pydefect 0.10.1 for the correction", "known_error": "This sort of defect wasn't checked systematically, but donors' levels deeper than 0.1 eV were 0.4 eV from measured ones on average, and anion vacancies' 0.6 eV; formation energies were 0.5 eV off for Schottky and Frenkel pairs, nearly all in halides, and a like calculation of neutral oxygen vacancies was 0.8 eV off."}, "notes": ["Charges from +1 to −1 were calculated, in a supercell of 104 atoms whose images lie 11.0 Å apart. There, at one mean-value k-point, away from Γ, VASP relaxed eleven defect structures with PBEsol, and then, with r²SCAN, the best at each charge that the defect held. A relaxation stops, often at its first step in the second functional, once it is predicted to gain under 4 meV more in the first or 8 meV in the second, and that gain is counted. One that runs out of steps may have up to 50 meV left. The size correction (after Kumagai and Oba) uses a static permittivity of 12.7 to 19.9 by axis.", "Only its likeliest places were calculated, so a lower one may have been missed. Only the nearest neighbours are listed, so longer bonds may be left out. HSE06 often makes so wide a gap too narrow, by a few tenths of an eV or, in the widest, by over 2 eV, so levels may lie further from one edge or both than is given, and one just inside the true gap may be missed. The edges' error also passes into the formation energies of charged states, and of those with a shallow or localised carrier.", "The remaining notes are on the crystal's structure and ground state.", "The gap in r²SCAN is typically 20 to 30% too narrow, by our tests."], "caution": "Some of these results are doubtful; see the notes after them.", "structure": {"cell": {"a": 6.556, "b": 8.894, "c": 11.816}, "sites": [["La", "4c", 0, 0.2552, 0.25], ["Sb", "4a", 0, 0, 0], ["Sb", "8f", 0, 0.3783, 0.5917], ["O", "4c", 0, 0.5607, 0.25], ["O", "8f", 0, 0.1638, 0.6151], ["O", "8f", 0, 0.3961, 0.074], ["O", "16h", 0.196, 0.112, 0.0984]], "relaxed_in": "r²SCAN", "starting_structure": "a measured one from the Crystallography Open Database"}, "values": {"host_band_gap_eV": 3.51, "stable_charges": [1, 0], "further_charges_may_be_stable": true, "transition_levels": [{"charges": "+1/0", "above_valence_band_eV": null, "below_conduction_band_eV": null}], "formation_energy_with_fermi_level_at_valence_band_top_eV": {"+1": -2.08, "0": null}, "formation_energy_with_fermi_level_in_mid_gap_eV": -0.33, "growth_for_these_energies": {"favours_the_defect": "most", "chemical_potentials_from_elements_at_0_K_eV": {"H": -0.81}, "in_equilibrium_with": ["solid LaSbO₄ from the Materials Project", "solid H₂O from the Materials Project", "solid LaSb₅O₁₂ from the Materials Project"]}, "unpaired_electrons": {"+1": 0, "0": 1}}, "ground_state": {"method": "r²SCAN", "program": "our DFT code", "energy_above_hull_meV_per_atom": 0, "magnetic_order": "none"}, "notes_on_the_results": {"notes": ["Aligned by the mean electrostatic potential, HSE06's valence-band top lies 0.87 eV below r²SCAN's, and its conduction-band bottom 0.28 eV above r²SCAN's, whose gap is 2.37 eV with the supercell's settings. These values leave out spin–orbit coupling, which hardly changes the ground state's gap. Unless it is said below, a deep level stays put while those edges move, so its depth changes by that edge's shift.", "It isn't known whether the defect can turn negative.", "At a charge of +1, it has 1 O at 0.98 Å. At a charge of 0 the defect has the localised electron. 31% of its orbital is on one Sb, with 40% in all on four O nearby. The Sb's 6 bonds to O, of 1.96 to 2.19 Å, lengthen by between 0.03 and 0.27 Å.", "From H₂ gas at 1000 K and 1 bar, whatever else that would form, H⁺ costs −2.19 eV with the Fermi level at the valence-band top.", "The following capture's numbers are only for information, and aren't settled, since the energy of one of its two charges isn't. At a charge of 0 the defect can capture a hole from the valence-band top, which frees 3.20 eV. The atoms then move, by 2.6 amu^½ Å in mass-weighted distance, and give 1.31 eV to phonons, so the emission peaks at 1.89 eV. Of that relaxation, 0.29 eV is the correction for the cell's size, mostly for the ions' polarisation beyond it. The motion and its forces are only those within the cell. By the forces that set off that motion, the phonons' mean energy is 65 meV, and so the Huang–Rhys factor is 20. That makes the band 0.69 eV wide at half its height in the cold, and 0.74 eV at 300 K. The two states' parabolas cross 0.68 eV up, which is the classical barrier to capture without light. Any error in HSE06's gap passes into these energies.", "At a charge of 0 the electron is loosely trapped. In our tests such ones came out up to 1.1 eV deeper than in HSE06, so that charge's energy and levels aren't settled.", "These numbers aren't settled, and are only for information. With the Fermi level at the valence-band top, the formation energy came out at 1.11 eV at a charge of 0. A localised carrier's energy is from an orbital of the distorted cell without it, and moves with its band edge from r²SCAN to HSE06. Counted from the valence-band top, the runs put the level (+1/0) at 3.20 eV.", "With the Fermi level at the valence-band top, the formation energy is 6.20 eV at a charge of −1. By these runs that charge is never stable, and in a larger cell the defect may not keep it.", "H₂ and O₂ are taken as no richer than at 1000 K and 1 bar, and all else is at 0 K. Steam and hydrogen's other gaseous compounds are counted only as solids at 0 K, so in a crystal that hydrogen reduces easily the true formation energy is higher. With the Fermi level less than 2.08 eV above the valence-band top its energy is below zero, so it would form until it had pushed the Fermi level back.", "The remaining notes are on the crystal's structure and ground state.", "The crystal's relaxation began in space group P2_1/m with 26 atoms in the primitive cell, and ended within 0.03 Å of the higher symmetry of space group Cmcm."]}, "run_times": {"this_property": ["Our DFT code, r²SCAN single point (26 atoms, 24 k-points): 29 s on 4 vCPUs (Intel Xeon).", "Our DFT code, r²SCAN single point (26 atoms, 120 k-points): 14 s on 16 vCPUs (AMD EPYC).", "Our DFT code, HSE06 single point (26 atoms, 24 k-points): 1.8 min on 16 vCPUs (AMD EPYC).", "Our DFT code, r²SCAN single point with band energies (26 atoms, 72 k-points, bands at 4 k-points): 9 s on 16 vCPUs (AMD EPYC).", "Our DFT code, r²SCAN DFPT Γ-point phonons, permittivity and Born charges with their ground state (26 atoms, 48 k-points, further k-points of its own for the field's response): 2.1 min on 16 vCPUs (AMD EPYC).", "pydefect, finite-size charge corrections, 16 runs: 2 to 6 s each on 4 vCPUs, summing to 39 s.", "Its runs, timed or not, include those on the perfect crystal, and any on an element, but not those behind its hull of competing phases."]}}